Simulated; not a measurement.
{"formula": "RbBO2", "space_group": "R-3c", "property": "relaxed structure and ground state", "method": {"name": "HSEsol", "program": "dft", "in_general": "The crystal is relaxed with density functional theory in a plane-wave PAW code, using HSEsol, a hybrid of PBEsol with a quarter of exact exchange at short range, with spin. DFT starts from a learned potential's guess (PET-MAD or PET-OMat) where that lies near the starting structure, and from the starting structure too where the guess goes far. A few collinear magnetic orders are tried wherever a moment survives, and the relaxation keeps the starting symmetry unless such an order lowers it. All this is at 0 K, for perfectly ordered crystals, without zero-point energy, spin–orbit coupling, a Hubbard U or long-range dispersion forces. Here r²SCAN relaxes each crystal first and searches its magnetic orders. HSEsol then relaxes it again on a coarser k-mesh, and its energy is corrected to the usual mesh by the change that r²SCAN shows between the two. In HSE06, where we tested it, that leaves an error of about 2 meV per atom in an insulator, and up to 20 in a metal. Where both functionals give a crystal no moments and a gap of over 0.15 eV, and r²SCAN shows that the coarser mesh displaces its structure, that is corrected in the same way.", "caveats": ["HSEsol keeps HSE06's screening length, which HSE06's authors chose partly by its agreement with 13 solids' measured band gaps, and this crystal may have been among them."]}, "structure": {"cell": {"a": 13.06, "c": 7.703}, "sites": [["Rb", "18e", 0.4394, 0, 0.25], ["B", "18e", 0.11, 0, 0.25], ["O", "18e", 0.2103, 0, 0.25], ["O", "18e", 0.8948, 0, 0.25]], "relaxed_in": "HSEsol", "starting_structure": "a measured one from the Crystallography Open Database", "before_relaxation": {"space_group": "R-3c", "cell": {"a": 13.157, "c": 7.743}, "sites": [["Rb", "18e", 0.4382, 0, 0.25], ["B", "18e", 0.1092, 0, 0.25], ["O", "18e", 0.2091, 0, 0.25], ["O", "18e", 0.8954, 0, 0.25]]}}, "values": {"volume_Å3_per_atom": 15.8, "density_g_per_cm3": 3.37, "formation_energy_eV_per_atom": -2.386, "band_gap_eV": 5.66, "least_direct_gap_eV": 5.66, "magnetic_order": "none"}, "measured": ["Measured at an unlisted temperature: a = 13.157 Å and c = 7.743 Å (Schmid and Schnick, Acta Crystallographica C, 2004; COD 2014187). The relaxed volume is 2.0% smaller. In the measured cell, the relaxed fractional coordinates put every atom within 0.02 Å of its measured place."], "notes_on_the_results": {"notes": ["Relaxed RbBO₂: space group R-3c, 24 atoms in the primitive cell, 15.80 Å³ per atom, 3.37 g/cm³", "Neighbours: Rb has 7 O (4 at 2.88, 2 at 2.98 and 1 at 2.99 Å). B has 3 O (1 at 1.31 and 2 at 1.41 Å). O1 has 1 B at 1.31 Å and 5 Rb (2 at 2.88, 2 at 2.98 and 1 at 2.99 Å). O2 has 2 B at 1.41 Å (124° apart) and 2 Rb at 2.88 Å. The shortest Rb–B distance is 3.21 Å and Rb–Rb 3.51 Å.", "Formation energy: −2.386 eV per atom, from bcc Rb (space group Im-3m), α-rhombohedral B (space group R-3m) and O₂ molecules.", "Magnetism: no moments.", "r²SCAN had relaxed the crystal to 16.12 Å³ per atom.", "Band gap (HSEsol): 5.66 eV, direct, at Γ. On this structure r²SCAN's gap is 4.58 eV, and direct."]}, "run_times": {"this_calculation": ["The learned potential PET-MAD, first guess at the structure, which DFT may not use (24 atoms): 9 s on 4 vCPUs (AMD EPYC).", "r²SCAN single point, 4 runs (24 atoms): from 5 s (2×2×2 k-mesh) to 16 s (3×3×3 k-mesh, spin-polarised) on 4 vCPUs (AMD EPYC), summing to 45 s.", "r²SCAN relaxation (24 atoms, 3×3×3 k-mesh, 5 steps): 7 s on 16 vCPUs (AMD EPYC).", "HSEsol relaxation (24 atoms, 2×2×2 k-mesh, 5 steps): 58 s on 16 vCPUs (AMD EPYC).", "r²SCAN single point with band energies (24 atoms, 3×3×3 k-mesh, bands at 44 k-points): 6 s on 16 vCPUs (AMD EPYC).", "r²SCAN single point with band energies (24 atoms, 3×3×3 k-mesh, bands at 3 k-points): 6 s on 4 vCPUs (AMD EPYC).", "HSEsol single point with band energies (24 atoms, 3×3×3 k-mesh, bands at 1 k-point): 26 s on 16 vCPUs (AMD EPYC).", "Together these used 30 vCPU-minutes."]}}